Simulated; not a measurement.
{"formula": "UPd2Ga", "space_group": "Pnma", "property": "electric field gradients and quadrupole couplings", "method": {"name": "r²SCAN", "program": "our DFT code", "known_error": "In our tests on 74 crystals, none a known magnet or with a U, 83 quadrupole couplings lay typically 10% from the measured ones, but small ones can be far off, and in four salts with nearly degenerate d orbitals Fe's Mössbauer splittings were mostly 1.6 to 3 times too large."}, "notes": ["The gradients are for atoms at rest. Vzz is the tensor's principal value of largest size. A coupling is the size of eQVzz/h, for the isotope's tabulated quadrupole moment Q (Stone, IAEA, INDC(NDS)-0833, 2021).", "Spin–orbit coupling is left out, which can move the gradients at and beside U. In our tests it moved some heavy elements' by next to nothing, and Bi's in Bi₂Se₃ by over half.", "The gradient at Pd is what is left of large parts that cancel. In our repeats of gradients over 0.3 × 10²¹ V/m² that passed our other checks, our DFT code's and VASP's sizes differed by over a quarter at 3 of 36 sites of Pd and 12 of 55 of Pt.", "The gradients are those of the magnetic state, whose order, uneven filling of the orbitals or slight distortion can give a site a gradient or an asymmetry that the structure's symmetry forbids. Where it makes a site's atoms differ, the largest is given. An NQR line leaves out the hyperfine field of that order, which would split it.", "The remaining notes are on the crystal's structure and ground state.", "A partly filled 5f shell has several states in r²SCAN, and a calculation can end in one that is up to 0.1 eV per atom above the lowest, with another gap and another ranking of the magnetic orders. In our tests, r²SCAN's volumes for metals with moments on uranium ran from 4% too small to 7% too large.", "DFT can miss strong correlation in the 5f bands of uranium, so the real states at the Fermi level may be quite different.", "r²SCAN can give a metal moments that are too large, or that the real one lacks, and can choose the wrong order."], "caution": "Some of these results are doubtful; see the notes after them.", "structure": {"cell": {"a": 7.459, "b": 7.079, "c": 5.701}, "sites": [["U", "4c", 0.0332, 0.25, 0.1493], ["Pd", "8d", 0.1817, 0.052, 0.5794], ["Ga", "4c", 0.3833, 0.25, 0.8443]], "relaxed_in": "r²SCAN", "starting_structure": "a calculated one from the Materials Project"}, "values": {"sites": {"U": {"Vzz_1e21_V_per_m2": null}, "Pd": {"Vzz_1e21_V_per_m2": -7.78, "asymmetry": 0.6, "isotope": "105Pd", "quadrupole_coupling_size_MHz": 124, "highest_NQR_line_MHz": 35.1}, "Ga": {"Vzz_1e21_V_per_m2": 4.97, "asymmetry": 0.21, "Vzz_axis": "at 79° to its shortest bond (to Pd)", "isotope": "69Ga", "quadrupole_coupling_size_MHz": 20.5, "highest_NQR_line_MHz": 10.3}}}, "ground_state": {"method": "r²SCAN", "program": "our DFT code", "energy_above_hull_meV_per_atom": 2, "magnetic_order": "antiferromagnetic"}, "notes_on_the_results": {"notes": ["In 10²¹ V/m², Vzz comes out as +9.89 (asymmetry 0.30) at U. That isn't given as a value, since the f shell may be partly filled, and this calculation can't be relied on for which of its orbitals are filled.", "By Löwdin's projections, Ga's p orbital along the axis of Vzz holds 0.71 electrons, and the two across it 0.83 each on average. These counts move charge from anions to cations, so they compare only between sites with like neighbours, and to about 0.03 electron. In our tests an imbalance of under 0.2 electron followed the gradient poorly.", "At Pd, a coarser mesh of k-points may change the gradient by up to a quarter, or by 0.04 × 10²¹ V/m² where it is small.", "The remaining notes are on the crystal's structure and ground state.", "The ground state's moments on uranium are the spins alone, without the orbital moments that spin–orbit coupling brings. The real moments on uranium, and their order, may be quite different, and in many such metals they vanish.", "In its magnetic order, a distortion shifts atoms by up to 0.02 Å, which is averaged out in the structure that is given.", "Spin–orbit coupling takes the ground state's density of states at the Fermi level from 0.56 to 0.72 per eV per atom. So large a change may come from a sharp peak, and is then unreliable."]}, "run_times": {"this_property": ["Our DFT code, r²SCAN single point with electric field gradients, 2 runs (32 atoms, spin-polarised): 6.3 min (90 k-points) and 9.8 min (168 k-points) on 16 vCPUs (AMD EPYC).", "Our DFT code, r²SCAN single point (32 atoms, 180 k-points, spin-polarised): 12 min on 16 vCPUs (AMD EPYC).", "Together these used 7.5 vCPU-hours."]}}